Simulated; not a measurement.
{"series": "Core levels after adsorption of trimethylsilyl compounds, Me3SiX, on bare Mo(110)", "what_changes": "the group X", "about": "These values are gathered from the members' own records, and the series may have further members that aren't given here. A pair of members is compared in the methods that have both. The methods disagree on it if two put it in opposite orders, each by more than any stated margin, and it's otherwise too close to tell if one is within that margin. Signs are counted likewise. A percentage is null where the mean size is within the margin. Agreement between methods doesn't show that they're right.", "quantities": [{"quantity": "Si 2p3/2 binding energy from the Fermi level, in eV", "methods_and_checks": ["Plane-wave PAW DFT in VASP 6.6.1, as the difference of total energies with and without a core hole, corrected on a surface for the hole's periodic images. Each functional takes the same structure, which r²SCAN+rVV10 in our DFT code relaxed, mostly from a learned potential's proposal. Each element's binding energies are tied to one measured line, so the functionals' agreement on their size shows little, and it's their changes between members that test them. The runs have a frozen core, and on our test molecules r²SCAN's 2p shifts of Al, Si, P and S were on average 6 to 7% larger than all-electron PySCF's, by up to 0.6 eV, and some metals' were off by as large a share or more. A small shift whose initial- and final-state parts nearly cancel can be off by a larger one. A member with unlike atoms of an element gives the sort that its note names. Unless the quantity names an element, that atom can be of another element from one member to the next, as the one that binds comes first. Outside metals each face has its own zero, its vacuum level, so a change of binding energy between faces includes that of their potentials, and spectra wouldn't show it as it stands. Members can differ in their site and coverage, and their own records have the known errors."], "members": [{"member": "SiMe3F", "note": "2p3/2 of Si in SiMe3F, bonded to F and 3 C; its own record has a doubt; its sort is unchecked against measurements. With a hole in every cell the work function is under 2 eV, so the species probably draws too many electrons.", "r²SCAN": 102.02, "RPBE": 101.93, "PBEsol": 101.81}, {"member": "SiMe3Cl", "note": "2p3/2 of Si in SiMe3Cl, bonded to 3 C and Cl; its sort is unchecked against measurements", "r²SCAN": 101.57, "RPBE": 101.45, "PBEsol": 101.4}, {"member": "SiMe3(OH)", "note": "2p3/2 of Si in SiMe3(OH), bonded to O and 3 C; its own record has a doubt; its sort is unchecked against measurements. With a hole in every cell the work function is under 2 eV, so the species probably draws too many electrons.", "r²SCAN": 101.63, "RPBE": 101.59, "PBEsol": 101.49}, {"member": "SiMe3(OMe)", "note": "2p3/2 of Si in SiMe3(OMe), bonded to O and 3 C; its own record has a doubt; its sort is unchecked against measurements. With a hole in every cell the work function is under 2 eV, so the species probably draws too many electrons.", "r²SCAN": 101.77, "RPBE": 101.7, "PBEsol": 101.61}, {"member": "SiMe3(OEt)", "note": "2p3/2 of Si in SiMe3(OEt), bonded to O and 3 C; its own record has a doubt; its sort is unchecked against measurements. With a hole in every cell the work function is under 2 eV, so the species probably draws too many electrons.", "r²SCAN": 101.71, "RPBE": 101.62, "PBEsol": 101.53}, {"member": "SiMe3(NMe2)", "note": "2p3/2 of Si in SiMe3(NMe2), bonded to N and 3 C; its own record has a doubt; its sort is unchecked against measurements. With a hole in every cell the work function is under 2 eV, so the species probably draws too many electrons.", "r²SCAN": 101.46, "RPBE": 101.39, "PBEsol": 101.31}, {"member": "SiMe3(NEt2)", "note": "2p3/2 of Si in SiMe3(NEt2), bonded to N and 3 C; its own record has a doubt; its sort is unchecked against measurements. With a hole in every cell the work function is under 2 eV, so the species probably draws too many electrons.", "r²SCAN": 101.37, "RPBE": 101.31, "PBEsol": 101.24}, {"member": "SiMe3(NHSiMe3)", "note": "2p3/2 of Si in SiMe3(NHSiMe3), bonded to N and 3 C; its own record has a doubt; its sort is unchecked against measurements. With a hole in every cell the work function is under 2 eV, so the species probably draws too many electrons.", "r²SCAN": 101.28, "RPBE": 101.21, "PBEsol": 101.14}], "agreement": {"margin": 0.1, "all methods": {"on_each_member's_sign": {"agree": 8, "disagree": 0}, "on_each_pair's_order": {"agree": 22, "disagree": 0, "too_close_to_tell": 6}}, "RPBE against r²SCAN": {"on_each_member's_sign": {"agree": 8, "disagree": 0}, "on_each_pair's_order": {"agree": 22, "disagree": 0, "too_close_to_tell": 6}, "mean_difference": -0.0762, "mean_absolute_difference_as_percent_of_the_mean_size": 0.1, "mean_absolute_difference_in_changes_between_members_as_percent_of_their_mean_size": 9.6}, "PBEsol against r²SCAN": {"on_each_member's_sign": {"agree": 8, "disagree": 0}, "on_each_pair's_order": {"agree": 22, "disagree": 0, "too_close_to_tell": 6}, "mean_difference": -0.16, "mean_absolute_difference_as_percent_of_the_mean_size": 0.2, "mean_absolute_difference_in_changes_between_members_as_percent_of_their_mean_size": 10.8}}}, {"quantity": "shift of the named atom's line from the free molecule's, in eV", "methods_and_checks": ["Plane-wave PAW DFT in VASP 6.6.1, as the difference of total energies with and without a core hole, corrected on a surface for the hole's periodic images. Each functional takes the same structure, which r²SCAN+rVV10 in our DFT code relaxed, mostly from a learned potential's proposal. Each element's binding energies are tied to one measured line, so the functionals' agreement on their size shows little, and it's their changes between members that test them. The runs have a frozen core, and on our test molecules r²SCAN's 2p shifts of Al, Si, P and S were on average 6 to 7% larger than all-electron PySCF's, by up to 0.6 eV, and some metals' were off by as large a share or more. A small shift whose initial- and final-state parts nearly cancel can be off by a larger one. A member with unlike atoms of an element gives the sort that its note names. Unless the quantity names an element, that atom can be of another element from one member to the next, as the one that binds comes first. Outside metals each face has its own zero, its vacuum level, so a change of binding energy between faces includes that of their potentials, and spectra wouldn't show it as it stands. Members can differ in their site and coverage, and their own records have the known errors."], "members": [{"member": "SiMe3F", "note": "2p3/2 of Si in SiMe3F, bonded to F and 3 C; counted from free SiMe3F's Si bonded to F and 3 C; its own record has a doubt; its sort is unchecked against measurements. With a hole in every cell the work function is under 2 eV, so the species probably draws too many electrons.", "r²SCAN": -0.4, "RPBE": -0.57, "PBEsol": -0.46}, {"member": "SiMe3Cl", "note": "2p3/2 of Si in SiMe3Cl, bonded to 3 C and Cl; counted from free SiMe3Cl's Si bonded to 3 C and Cl; its sort is unchecked against measurements", "r²SCAN": -0.71, "RPBE": -0.91, "PBEsol": -0.76}, {"member": "SiMe3(OH)", "note": "2p3/2 of Si in SiMe3(OH), bonded to O and 3 C; counted from free SiMe3(OH)'s Si bonded to O and 3 C; its own record has a doubt; its sort is unchecked against measurements. With a hole in every cell the work function is under 2 eV, so the species probably draws too many electrons.", "r²SCAN": -0.21, "RPBE": -0.35, "PBEsol": -0.23}, {"member": "SiMe3(OMe)", "note": "2p3/2 of Si in SiMe3(OMe), bonded to O and 3 C; counted from free SiMe3(OMe)'s Si bonded to O and 3 C; its own record has a doubt; its sort is unchecked against measurements. With a hole in every cell the work function is under 2 eV, so the species probably draws too many electrons.", "r²SCAN": 0.09, "RPBE": -0.08, "PBEsol": 0.04}, {"member": "SiMe3(OEt)", "note": "2p3/2 of Si in SiMe3(OEt), bonded to O and 3 C; counted from free SiMe3(OEt)'s Si bonded to O and 3 C; its own record has a doubt; its sort is unchecked against measurements. With a hole in every cell the work function is under 2 eV, so the species probably draws too many electrons.", "r²SCAN": 0.1, "RPBE": -0.09, "PBEsol": 0.04}, {"member": "SiMe3(NMe2)", "note": "2p3/2 of Si in SiMe3(NMe2), bonded to N and 3 C; counted from free SiMe3(NMe2)'s Si bonded to N and 3 C; its own record has a doubt; its sort is unchecked against measurements. With a hole in every cell the work function is under 2 eV, so the species probably draws too many electrons.", "r²SCAN": 0.24, "RPBE": 0.05, "PBEsol": 0.19}, {"member": "SiMe3(NEt2)", "note": "2p3/2 of Si in SiMe3(NEt2), bonded to N and 3 C; counted from free SiMe3(NEt2)'s Si bonded to N and 3 C; its own record has a doubt; its sort is unchecked against measurements. With a hole in every cell the work function is under 2 eV, so the species probably draws too many electrons.", "r²SCAN": 0.25, "RPBE": 0.08, "PBEsol": 0.22}, {"member": "SiMe3(NHSiMe3)", "note": "2p3/2 of Si in SiMe3(NHSiMe3), bonded to N and 3 C; counted from free SiMe3(NHSiMe3)'s Si bonded to N and 3 C; its own record has a doubt; its sort is unchecked against measurements. With a hole in every cell the work function is under 2 eV, so the species probably draws too many electrons.", "r²SCAN": 0.01, "RPBE": -0.15, "PBEsol": 0.0}], "agreement": {"margin": 0.1, "all methods": {"on_each_member's_sign": {"agree": 3, "disagree": 0, "too_close_to_tell": 5}, "on_each_pair's_order": {"agree": 24, "disagree": 0, "too_close_to_tell": 4}}, "RPBE against r²SCAN": {"on_each_member's_sign": {"agree": 3, "disagree": 0, "too_close_to_tell": 5}, "on_each_pair's_order": {"agree": 24, "disagree": 0, "too_close_to_tell": 4}, "mean_difference": -0.174, "mean_absolute_difference_as_percent_of_the_mean_size": 69.2, "mean_absolute_difference_in_changes_between_members_as_percent_of_their_mean_size": 5.8}, "PBEsol against r²SCAN": {"on_each_member's_sign": {"agree": 5, "disagree": 0, "too_close_to_tell": 3}, "on_each_pair's_order": {"agree": 24, "disagree": 0, "too_close_to_tell": 4}, "mean_difference": -0.0413, "mean_absolute_difference_as_percent_of_the_mean_size": 16.4, "mean_absolute_difference_in_changes_between_members_as_percent_of_their_mean_size": 5.6}}}, {"quantity": "C 1s binding energy from the Fermi level, in eV", "methods_and_checks": ["Plane-wave PAW DFT in VASP 6.6.1, as the difference of total energies with and without a core hole, corrected on a surface for the hole's periodic images. Each functional takes the same structure, which r²SCAN+rVV10 in our DFT code relaxed, mostly from a learned potential's proposal. Each element's binding energies are tied to one measured line, so the functionals' agreement on their size shows little, and it's their changes between members that test them. The runs have a frozen core, and on our test molecules r²SCAN's 2p shifts of Al, Si, P and S were on average 6 to 7% larger than all-electron PySCF's, by up to 0.6 eV, and some metals' were off by as large a share or more. A small shift whose initial- and final-state parts nearly cancel can be off by a larger one. A member with unlike atoms of an element gives the sort that its note names. Unless the quantity names an element, that atom can be of another element from one member to the next, as the one that binds comes first. Outside metals each face has its own zero, its vacuum level, so a change of binding energy between faces includes that of their potentials, and spectra wouldn't show it as it stands. Members can differ in their site and coverage, and their own records have the known errors."], "members": [{"member": "SiMe3F", "note": "1s of C in SiMe3F, bonded to 3 H and Si; its own record has a doubt; its sort is unchecked against measurements. With a hole in every cell the work function is under 2 eV, so the species probably draws too many electrons.", "r²SCAN": 284.52, "RPBE": 284.54, "PBEsol": 284.45}, {"member": "SiMe3Cl", "note": "1s of C in SiMe3Cl, bonded to 3 H and Si; its sort is unchecked against measurements", "r²SCAN": 284.46, "RPBE": 284.47, "PBEsol": 284.4}, {"member": "SiMe3(OH)", "note": "1s of C in SiMe3(OH), bonded to 3 H and Si; its sort is unchecked against measurements", "r²SCAN": 284.38, "RPBE": 284.44, "PBEsol": 284.34}, {"member": "SiMe3(OMe)", "note": "1s of C in SiMe3(OMe), bonded to 3 H and O; its sort is unchecked against measurements", "r²SCAN": 286.57, "RPBE": 286.47, "PBEsol": 286.4}, {"member": "SiMe3(OEt)", "note": "1s of C in SiMe3(OEt), bonded to 3 H and Si; its own record has a doubt; its sort is unchecked against measurements. With a hole in every cell the work function is under 2 eV, so the species probably draws too many electrons.", "r²SCAN": 285.46, "RPBE": 285.36, "PBEsol": 285.33}, {"member": "SiMe3(NMe2)", "note": "1s of C in SiMe3(NMe2), bonded to 3 H and N; its sort is unchecked against measurements", "r²SCAN": 285.88, "RPBE": 285.81, "PBEsol": 285.75}, {"member": "SiMe3(NEt2)", "note": "1s of C in SiMe3(NEt2), bonded to 2 H, N and C; its sort is unchecked against measurements", "r²SCAN": 286.05, "RPBE": 285.97, "PBEsol": 285.94}, {"member": "SiMe3(NHSiMe3)", "note": "1s of C in SiMe3(NHSiMe3), bonded to 3 H and Si, and to Mo of the surface; its sort is unchecked against measurements", "r²SCAN": 284.08, "RPBE": 284.09, "PBEsol": 284.07}], "agreement": {"margin": 0.1, "all methods": {"on_each_member's_sign": {"agree": 8, "disagree": 0}, "on_each_pair's_order": {"agree": 25, "disagree": 0, "too_close_to_tell": 3}}, "RPBE against r²SCAN": {"on_each_member's_sign": {"agree": 8, "disagree": 0}, "on_each_pair's_order": {"agree": 25, "disagree": 0, "too_close_to_tell": 3}, "mean_difference": -0.0312, "mean_absolute_difference_as_percent_of_the_mean_size": 0.0, "mean_absolute_difference_in_changes_between_members_as_percent_of_their_mean_size": 6.7}, "PBEsol against r²SCAN": {"on_each_member's_sign": {"agree": 8, "disagree": 0}, "on_each_pair's_order": {"agree": 26, "disagree": 0, "too_close_to_tell": 2}, "mean_difference": -0.09, "mean_absolute_difference_as_percent_of_the_mean_size": 0.0, "mean_absolute_difference_in_changes_between_members_as_percent_of_their_mean_size": 5.9}}}, {"quantity": "shift from the substrate's own line, of a surface atom that the species has changed, in eV", "methods_and_checks": ["Plane-wave PAW DFT in VASP 6.6.1, as the difference of total energies with and without a core hole, corrected on a surface for the hole's periodic images. Each functional takes the same structure, which r²SCAN+rVV10 in our DFT code relaxed, mostly from a learned potential's proposal. Each element's binding energies are tied to one measured line, so the functionals' agreement on their size shows little, and it's their changes between members that test them. The runs have a frozen core, and on our test molecules r²SCAN's 2p shifts of Al, Si, P and S were on average 6 to 7% larger than all-electron PySCF's, by up to 0.6 eV, and some metals' were off by as large a share or more. A small shift whose initial- and final-state parts nearly cancel can be off by a larger one. A member with unlike atoms of an element gives the sort that its note names. Unless the quantity names an element, that atom can be of another element from one member to the next, as the one that binds comes first. Outside metals each face has its own zero, its vacuum level, so a change of binding energy between faces includes that of their potentials, and spectra wouldn't show it as it stands. Members can differ in their site and coverage, and their own records have the known errors."], "members": [{"member": "SiMe3F", "note": "3d5/2 of surface Mo bonded to 10 Mo, and to F of the species; its sort is unchecked against measurements", "r²SCAN": -0.05, "RPBE": -0.08, "PBEsol": -0.07}, {"member": "SiMe3Cl", "note": "3d5/2 of surface Mo bonded to 10 Mo, and to Cl of the species; its sort is unchecked against measurements", "r²SCAN": -0.12, "RPBE": -0.15, "PBEsol": -0.13}, {"member": "SiMe3(OH)", "note": "3d5/2 of surface Mo bonded to 10 Mo, and to O of the species; its sort is unchecked against measurements", "r²SCAN": 0.03, "RPBE": -0.01, "PBEsol": 0.01}, {"member": "SiMe3(OMe)", "note": "3d5/2 of surface Mo bonded to 10 Mo, and to O of the species; its sort is unchecked against measurements", "r²SCAN": -0.03, "RPBE": -0.06, "PBEsol": -0.04}, {"member": "SiMe3(OEt)", "note": "3d5/2 of surface Mo bonded to 10 Mo, and to O of the species; its sort is unchecked against measurements", "r²SCAN": -0.04, "RPBE": -0.07, "PBEsol": -0.05}, {"member": "SiMe3(NMe2)", "note": "3d5/2 of surface Mo bonded to 10 Mo, and to N of the species; its sort is unchecked against measurements", "r²SCAN": -0.09, "RPBE": -0.12, "PBEsol": -0.1}, {"member": "SiMe3(NEt2)", "note": "3d5/2 of surface Mo bonded to 10 Mo, and to N of the species; its sort is unchecked against measurements", "r²SCAN": -0.11, "RPBE": -0.13, "PBEsol": -0.11}, {"member": "SiMe3(NHSiMe3)", "note": "3d5/2 of surface Mo bonded to 10 Mo, and to N of the species; its sort is unchecked against measurements", "r²SCAN": -0.09, "RPBE": -0.11, "PBEsol": -0.09}], "agreement": {"margin": 0.1, "all methods": {"on_each_member's_sign": {"agree": 2, "disagree": 0, "too_close_to_tell": 6}, "on_each_pair's_order": {"agree": 3, "disagree": 0, "too_close_to_tell": 25}}, "RPBE against r²SCAN": {"on_each_member's_sign": {"agree": 2, "disagree": 0, "too_close_to_tell": 6}, "on_each_pair's_order": {"agree": 3, "disagree": 0, "too_close_to_tell": 25}, "mean_difference": -0.0288, "mean_absolute_difference_as_percent_of_the_mean_size": null, "mean_absolute_difference_in_changes_between_members_as_percent_of_their_mean_size": null}, "PBEsol against r²SCAN": {"on_each_member's_sign": {"agree": 2, "disagree": 0, "too_close_to_tell": 6}, "on_each_pair's_order": {"agree": 3, "disagree": 0, "too_close_to_tell": 25}, "mean_difference": -0.01, "mean_absolute_difference_as_percent_of_the_mean_size": null, "mean_absolute_difference_in_changes_between_members_as_percent_of_their_mean_size": null}}}, {"quantity": "O 1s binding energy from the Fermi level, in eV", "methods_and_checks": ["Plane-wave PAW DFT in VASP 6.6.1, as the difference of total energies with and without a core hole, corrected on a surface for the hole's periodic images. Each functional takes the same structure, which r²SCAN+rVV10 in our DFT code relaxed, mostly from a learned potential's proposal. Each element's binding energies are tied to one measured line, so the functionals' agreement on their size shows little, and it's their changes between members that test them. The runs have a frozen core, and on our test molecules r²SCAN's 2p shifts of Al, Si, P and S were on average 6 to 7% larger than all-electron PySCF's, by up to 0.6 eV, and some metals' were off by as large a share or more. A small shift whose initial- and final-state parts nearly cancel can be off by a larger one. A member with unlike atoms of an element gives the sort that its note names. Unless the quantity names an element, that atom can be of another element from one member to the next, as the one that binds comes first. Outside metals each face has its own zero, its vacuum level, so a change of binding energy between faces includes that of their potentials, and spectra wouldn't show it as it stands. Members can differ in their site and coverage, and their own records have the known errors."], "members": [{"member": "SiMe3(OH)", "note": "1s of O in SiMe3(OH), bonded to H and Si, and to Mo of the surface; its sort is unchecked against measurements", "r²SCAN": 532.78, "RPBE": 532.71, "PBEsol": 532.74}, {"member": "SiMe3(OMe)", "note": "1s of O in SiMe3(OMe), bonded to C and Si, and to Mo of the surface; its sort is unchecked against measurements", "r²SCAN": 533.07, "RPBE": 532.98, "PBEsol": 533.06}, {"member": "SiMe3(OEt)", "note": "1s of O in SiMe3(OEt), bonded to C and Si, and to Mo of the surface; its sort is unchecked against measurements", "r²SCAN": 532.89, "RPBE": 532.79, "PBEsol": 532.87}], "agreement": {"margin": 0.1, "all methods": {"on_each_member's_sign": {"agree": 3, "disagree": 0}, "on_each_pair's_order": {"agree": 2, "disagree": 0, "too_close_to_tell": 1}}, "RPBE against r²SCAN": {"on_each_member's_sign": {"agree": 3, "disagree": 0}, "on_each_pair's_order": {"agree": 2, "disagree": 0, "too_close_to_tell": 1}, "mean_difference": -0.0867, "mean_absolute_difference_as_percent_of_the_mean_size": 0.0, "mean_absolute_difference_in_changes_between_members_as_percent_of_their_mean_size": 10.3}, "PBEsol against r²SCAN": {"on_each_member's_sign": {"agree": 3, "disagree": 0}, "on_each_pair's_order": {"agree": 3, "disagree": 0}, "mean_difference": -0.0233, "mean_absolute_difference_as_percent_of_the_mean_size": 0.0, "mean_absolute_difference_in_changes_between_members_as_percent_of_their_mean_size": 10.3}}}, {"quantity": "N 1s binding energy from the Fermi level, in eV", "methods_and_checks": ["Plane-wave PAW DFT in VASP 6.6.1, as the difference of total energies with and without a core hole, corrected on a surface for the hole's periodic images. Each functional takes the same structure, which r²SCAN+rVV10 in our DFT code relaxed, mostly from a learned potential's proposal. Each element's binding energies are tied to one measured line, so the functionals' agreement on their size shows little, and it's their changes between members that test them. The runs have a frozen core, and on our test molecules r²SCAN's 2p shifts of Al, Si, P and S were on average 6 to 7% larger than all-electron PySCF's, by up to 0.6 eV, and some metals' were off by as large a share or more. A small shift whose initial- and final-state parts nearly cancel can be off by a larger one. A member with unlike atoms of an element gives the sort that its note names. Unless the quantity names an element, that atom can be of another element from one member to the next, as the one that binds comes first. Outside metals each face has its own zero, its vacuum level, so a change of binding energy between faces includes that of their potentials, and spectra wouldn't show it as it stands. Members can differ in their site and coverage, and their own records have the known errors."], "members": [{"member": "SiMe3(NMe2)", "note": "1s of N in SiMe3(NMe2), bonded to 2 C and Si, and to Mo of the surface; its sort is unchecked against measurements", "r²SCAN": 399.69, "RPBE": 399.66, "PBEsol": 399.74}, {"member": "SiMe3(NEt2)", "note": "1s of N in SiMe3(NEt2), bonded to 2 C and Si, and to Mo of the surface; its sort is unchecked against measurements", "r²SCAN": 399.34, "RPBE": 399.32, "PBEsol": 399.4}, {"member": "SiMe3(NHSiMe3)", "note": "1s of N in SiMe3(NHSiMe3), bonded to H and 2 Si, and to Mo of the surface; its sort is unchecked against measurements", "r²SCAN": 398.49, "RPBE": 398.45, "PBEsol": 398.5}], "agreement": {"margin": 0.1, "all methods": {"on_each_member's_sign": {"agree": 3, "disagree": 0}, "on_each_pair's_order": {"agree": 3, "disagree": 0}}, "RPBE against r²SCAN": {"on_each_member's_sign": {"agree": 3, "disagree": 0}, "on_each_pair's_order": {"agree": 3, "disagree": 0}, "mean_difference": -0.03, "mean_absolute_difference_as_percent_of_the_mean_size": 0.0, "mean_absolute_difference_in_changes_between_members_as_percent_of_their_mean_size": 1.7}, "PBEsol against r²SCAN": {"on_each_member's_sign": {"agree": 3, "disagree": 0}, "on_each_pair's_order": {"agree": 3, "disagree": 0}, "mean_difference": 0.04, "mean_absolute_difference_as_percent_of_the_mean_size": 0.0, "mean_absolute_difference_in_changes_between_members_as_percent_of_their_mean_size": 4.2}}}]}